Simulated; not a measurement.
{"formula": "ZrV2Se4", "space_group": "Cm", "property": "lattice thermal conductivity", "of": {"temperature_K": 600}, "method": {"name": "the phonons' Boltzmann equation with three-phonon, four-phonon and isotope scattering but none by spins, and wave-like tunnelling between branches, on forces from r²SCAN", "program": "The DFT code, phono3py 4.13 and FourPhonon 1.3, with our own scripts for the force constants", "known_error": "In our test of r²SCAN near 300 K on 44 crystals that are bonded in three dimensions, it lay typically 13% above single crystals' measured values and 50% above polycrystals', and one in ten was off by a factor of 2. None of those was a metal or a magnet, or held hydrogen."}, "notes": ["The crystal is taken as perfectly ordered, and any mixing of its elements on one kind of site, as in a solid solution, would usually lower the conductivity, and greatly if their masses differ widely.", "The conductivity is a mean over directions, for the perfect lattice as it is at 0 K, whether or not that survives to this temperature.", "The force constants were fitted to the forces in 100 randomly displaced supercells, with Born charges found by perturbation theory with PBEsol+U, on the crystal as relaxed in that, with a U of 2.4 eV on V.", "The strongest bonds set the cubic forces' share, which says little of a loosely held atom.", "The carriers' medians are weighted by the heat that each mode carries, and that of the free path needn't be the product of the other two. These medians follow whichever modes still carry the heat, so more scattering can raise them.", "Branches are counted from the lowest at each wavevector.", "The phonons' mesh has 1,530 wavevectors, and a listed mode's share of the heat is that of all its equivalent wavevectors together. The modes nearest Γ also stand for the longer waves that the mesh misses, so their shares, and those of the lowest frequencies, depend on the mesh.", "Tunnelling between branches is in the conductivity, and is left out of the shares of the heat and of the medians.", "An element's sites are numbered in the order in which the structure lists them.", "The heat capacity and the diffusivity too are the vibrations' alone.", "Wavevectors q are in the reciprocal axes of the conventional cell.", "The remaining notes are on the crystal's structure and ground state.", "r²SCAN can choose the wrong magnetic order, or give one to a crystal that really has none."], "caution": "The crystal's structure or ground state is in some doubt; see the notes after the results.", "values": {"conductivity_W_per_m_K": 2.7, "conductivity_by_axis_W_per_m_K": {"a": 2.4, "b": 3.2, "c": 2.2}, "principal_conductivities_W_per_m_K": [2.1, 2.8, 3.2], "isotopically_pure_conductivity_W_per_m_K": 2.7, "conductivity_in_100_nm_grains_W_per_m_K": 2.1, "conductivity_by_axis_within_one_100_nm_grain_W_per_m_K": {"a": 1.8, "b": 2.6, "c": 1.6}, "frequency_below_which_heat_is_carried_in_100_nm_grains_cm-1": {"50%": 63, "90%": 134}, "percent_of_heat_by_the_lowest_three_branches_in_100_nm_grains": 78, "lattice_thermal_diffusivity_mm2_per_s": 1.4, "isochoric_heat_capacity_MJ_per_m3_K": 1.93, "heat_carriers": {"median_free_path_nm": 20, "median_speed_km_per_s": 2.4, "median_lifetime_ps": 7.1, "percent_of_heat_capacity_that_carries_half_the_heat": 1.4}, "frequency_below_which_heat_is_carried_cm-1": {"50%": 54, "90%": 121}, "percent_of_heat_by_frequency_cm-1": {"0 to 20": 7, "20 to 40": 27, "40 to 60": 23, "60 to 80": 19, "80 to 100": 9, "100 to 120": 5, "120 to 140": 3, "140 to 160": 2, "over 160": 5}, "percent_of_heat_by_branch": {"1": 31, "2": 23, "3": 29, "4": 2, "5": 3, "6": 3, "7 to 21": 9}, "modes_that_carry_the_most_heat": [{"branch": 3, "at": "q = (1/5, 0, 0)", "equivalent_wavevectors": 2, "frequency_cm-1": 24, "speed_km_per_s": 4.4, "lifetime_ps": 55, "percent_of_heat": 2.7}, {"branch": 3, "at": "q = (0, 1/17, 0)", "equivalent_wavevectors": 2, "frequency_cm-1": 24, "speed_km_per_s": 4.4, "lifetime_ps": 49, "percent_of_heat": 2.4}, {"branch": 3, "at": "q = (0, 0, 1/9)", "equivalent_wavevectors": 2, "frequency_cm-1": 29, "speed_km_per_s": 4.5, "lifetime_ps": 31, "percent_of_heat": 1.8}, {"branch": 1, "at": "q = (1/5, 1/17, 0)", "equivalent_wavevectors": 4, "frequency_cm-1": 19, "speed_km_per_s": 2.5, "lifetime_ps": 57, "percent_of_heat": 1.6}, {"branch": 3, "at": "q = (1/5, 1/17, −1/9)", "equivalent_wavevectors": 4, "frequency_cm-1": 36, "speed_km_per_s": 4.2, "lifetime_ps": 18, "percent_of_heat": 1.5}, {"branch": 3, "at": "q = (0, 1/17, 1/9)", "equivalent_wavevectors": 4, "frequency_cm-1": 39, "speed_km_per_s": 4.5, "lifetime_ps": 12, "percent_of_heat": 1.2}, {"branch": 2, "at": "q = (1/5, 0, −1/9)", "equivalent_wavevectors": 2, "frequency_cm-1": 16, "speed_km_per_s": 2.5, "lifetime_ps": 56, "percent_of_heat": 1.0}, {"branch": 3, "at": "q = (1/5, 0, −1/9)", "equivalent_wavevectors": 2, "frequency_cm-1": 30, "speed_km_per_s": 4.7, "lifetime_ps": 15, "percent_of_heat": 0.9}], "heat_capacity_weighted_anharmonic_linewidth_percent_of_frequency": 2.1, "cubic_forces_at_classical_thermal_displacements_percent_of_harmonic": 25, "four_phonon_percent_of_heat_carrying_phonons_scattering": 7, "tunnelling_percent_of_conductivity": 6}, "structure": {"cell": {"a": 13.728, "b": 3.717, "c": 6.501, "beta": 116.84}, "sites": [["Zr", "2a", 0, 0, 0], ["V", "2a", 0.2559, 0, 0.2853], ["V", "2a", 0.5111, 0, 0.5727], ["Se", "2a", 0.1404, 0, 0.8331], ["Se", "2a", 0.3673, 0, 0.7286], ["Se", "2a", 0.626, 0, 0.3228], ["Se", "2a", 0.888, 0, 0.2654]], "relaxed_in": "r²SCAN", "starting_structure": "a calculated one, made by putting other elements into a structure from the Materials Project or the Crystallography Open Database and relaxing it with the learned potential PET-OMat"}, "ground_state": {"method": "r²SCAN", "program": "dft", "energy_above_hull_meV_per_atom": 0, "magnetic_order": "antiferromagnetic"}, "notes_on_the_results": {"notes": ["The direction of the lowest principal value lies 22° from c.", "The forces are those of the antiferromagnetic state that was calculated, at 0 K. Its spins then have less symmetry than the crystal, so the fit averages the force constants over their domains, and misses the harmonic forces by 1.4%. Heat that the spins carry is left out, and so is their scattering of phonons. That scattering would lower the lattice's part, above all where the spins are disordered. In our test at 300 K, MnF₂, MnO and MnTe, and NiO and Fe₂O₃ with a U, came out at 0.7 to 1.4 times their measured conductivities, but Cr₂O₃ at 3.4 times.", "The conductivity would be 7% higher without four-phonon scattering, and unchanged in the relaxation-time approximation.", "Our own correction for the longest sound waves, which phono3py's mesh samples poorly, gives 9% of the conductivity.", "The grains' walls are taken to scatter every phonon. The conductivity in grains includes 0.16 W/(m K) of tunnelling, which was calculated again with the walls' scattering added to the modes' widths. The values by axis within one grain include tunnelling.", "Tunnelling isn't calculated again for the mean values without four-phonon scattering and with one isotope of each element, but is held at 0.16 W/(m K).", "By the fitted force constants, the lowest optical mode at Γ is 91 cm⁻¹, moving the atoms mostly along b, with 54% of its kinetic energy on Se (25% on Se1 and 19% on Se2), 32% on Zr and 13% on V (12% on V2); and the lowest mode of the waves that double the cell, at q = (1, 0, 1/2), is 49 cm⁻¹, with 59% of its kinetic energy on Se (18% on Se2 and 15% on Se1), 21% on Zr and 20% on V (10% on V1). A mode can be low because its atoms are heavy, so these shares needn't show which atom is held most loosely.", "A separate calculation of its harmonic spectrum, by frozen waves, found no imaginary mode at its own wavevectors.", "The remaining notes are on the crystal's structure and ground state.", "In its magnetic order, a distortion shifts atoms by up to 0.02 Å, which is averaged out in the structure that is given.", "Without a U, the gap in r²SCAN of a compound with moments on an open d shell can be several times too narrow."]}, "run_times": {"this_property": ["Drawing of randomly displaced supercells: 2 s on 4 vCPUs (AMD EPYC).", "r²SCAN single point, 104 runs (spin-polarised): from 49 s (42 atoms, 24 k-points) to 4.2 min (70 atoms, 36 k-points) on 16 vCPUs, summing to 3.3 h.", "PBEsol+U single point, 4 runs (14 atoms, spin-polarised): from 15 s (3×3×3 k-mesh, light settings) to 34 s (48 k-points) on 4 vCPUs (AMD EPYC), summing to 97 s.", "PBEsol+U single point, 2 runs (14 atoms, spin-polarised): 33 s (150 k-points) and 46 s (192 k-points) on 16 vCPUs (AMD EPYC).", "PBEsol+U search for the lowest filling of the orbitals, 2 runs (14 atoms, 8 k-points, spin-polarised, light settings): 8 to 11 s each on 4 vCPUs (AMD EPYC).", "PBEsol+U relaxation (14 atoms, 64 k-points, spin-polarised, 6 steps): 28 s on 16 vCPUs (AMD EPYC).", "PBEsol+U single point with band energies, 3 runs (14 atoms, 150 k-points, spin-polarised): from 26 s (bands at 15 k-points) to 90 s (bands at 259 k-points) on 16 vCPUs (AMD EPYC), summing to 2.4 min.", "PBEsol+U DFPT permittivity and Born charges with their ground state (14 atoms, 150 k-points, 252-point k-mesh for the density and further k-points of its own for the field's response, spin-polarised): 6.1 min on 32 vCPUs (AMD EPYC).", "phono3py and FourPhonon, phonon Boltzmann transport with three-phonon scattering and randomly sampled four-phonon processes, after a fit of force constants to given forces (7 atoms, 1,530 three-phonon q-points): 4.8 min on 16 vCPUs (AMD EPYC).", "Together these used 58 vCPU-hours."]}}